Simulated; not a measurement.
{"formula": "V4AlC2P", "space_group": "P-6m2", "property": "optical response and colour of a metal", "method": {"name": "r²SCAN", "program": "dft", "known_error": "In our tests on 21 metals, its reflectance near 633 nm missed the measured one by 4 percentage points in the median, but by 19 to 28 in copper, TiN and AuAl₂, and in an earlier test by 38 in VN."}, "notes": ["The spectrum is that of independent particles, without local fields or spin–orbit coupling. The free electrons' damping isn't calculated, but taken as 0.1 eV. The transitions between bands are smeared by 0.1 eV, and their lifetimes, which would smooth peaks and dips, are left out.", "A reflectance is a flat surface's at normal incidence, and the colour is that of its mirror reflection in daylight. They and ε are means over polarisations. The film is free-standing and has that mean ε, and the sunlight is AM1.5G. The sphere is far smaller than the wavelength, and a value for a range is a mean over photon energy.", "The lowest plasmon is taken as the first energy at which ε₁ rises through zero with an ε₂ under 2, or under 5 if that zero is sharp. The strongest peak of energy loss can lie far higher. Over 8 eV ε₁ often grazes zero, so the plasmon can be many eV wide, and another zero could have counted. Its energy hasn't been tested against measurement."], "values": {"unscreened_plasma_energy_of_free_electrons_eV": 3.07, "least_unscreened_plasma_energy_over_polarisations_eV": 1.7, "polarisation_of_plasmon_and_onset": "across c", "lowest_plasmon_eV": 21.87, "interband_onset_eV": null, "reflectance_percent": {"450 nm": 47, "550 nm": 51, "633 nm": 51, "650 nm": 52}, "permittivity_at_633_nm": {"ε1": 3.2, "ε2": 20}, "interband_ε2": {"0.5 eV": 39, "0.75 eV": 31, "1 eV": 25, "1.25 eV": 32, "1.5 eV": 32, "2 eV": 20, "3 eV": 15, "5 eV": 14}, "colour_CIELAB": {"L*": 76, "a*": -1, "b*": 3, "C*": 3}, "sunlight_absorbed_by_an_opaque_piece_percent": 46, "daylight_through_a_10_nm_film_percent": 23, "width_of_hyperbolic_range_eV": 0.0, "absorption_of_a_small_sphere_in_water_um2_per_um3": {"400 to 700 nm": 12, "700 to 1350 nm": 4.0}, "mean_interband_ε2_from_800_to_2500_nm": 31}, "structure": {"cell": {"a": 2.975, "c": 11.959}, "sites": [["V", "2g", 0, 0, 0.3617], ["V", "2h", "1/3", "2/3", 0.1785], ["Al", "1a", 0, 0, 0], ["C", "2i", "2/3", "1/3", 0.2657], ["P", "1d", "1/3", "2/3", 0.5]], "relaxed_in": "r²SCAN", "starting_structure": "a calculated one from the Open Quantum Materials Database"}, "ground_state": {"method": "r²SCAN", "program": "dft", "energy_above_hull_meV_per_atom": 26, "magnetic_order": "none"}, "notes_on_the_results": {"notes": ["The free electrons' plasma energy is 3.07 eV (3.6 across c and 1.7 along c). The plasmon is given for light polarised across c, where the crystal conducts best. That polarisation's ε₁ first rises through zero at 0.73 eV, but with an ε₂ of 18 that is too damped to count as a plasmon. The lowest zero that is sharp, or has little loss, is the plasmon at 21.87 eV.", "Up to 8 eV, the mean ε₂ of the transitions between bands has a local peak of 33 at 1.4 eV. For light polarised across c, the ε₂ of the transitions between bands is already over 1 at 0.3 eV, the lowest energy that is looked at, so no onset is given. A clear window, in which it stays under 1 just above the plasmon, is looked for only where the plasmon lies under 5 eV.", "At 633 nm, by axis, ε is 7.1 + 16i across c and −4.5 + 28i along c. Depending on the polarisation, it reflects 46% across c and 62% along c, a contrast of 17 points by the unrounded values.", "The absorption of a small sphere of it in water has no strong, clear peak between 0.5 and 5 eV, but rises to 32 μm² per μm³ by 5 eV. The sphere's plasmon needs ε₁ near −3.5 and a small ε₂.", "From 1.74 eV to 2.73 eV, ε₁ is negative for one polarisation and positive for another, and that is the widest of several such stretches. But to count as hyperbolic it has to be larger in size than ε₂ in both, and no such range is 0.05 eV wide. Within that stretch it comes nearest at 2.20 eV, where ε is 9.0 + 18i across c and −4.7 + 23i along c."]}, "run_times": {"this_property": ["r²SCAN single point with independent-particle optics (8 atoms, 900 k-points, 87 bands, k·p interpolation between the k-points): 53 s on 4 vCPUs (AMD EPYC)."]}}